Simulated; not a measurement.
{"formula": "Ca3(AsO4)2", "space_group": "R-3m", "property": "Bader charges", "method": {"name": "r²SCAN, with Bader's analysis of the density", "program": "our DFT code", "known_error": "In our tests on over 100 crystals, our DFT code's and VASP's mean charges of an element differed by 0.01 e in the median, and by about 0.3 e at most, in perchlorates, where our DFT code's match a calculation with all the electrons."}, "notes": ["A Bader charge is not an oxidation state: in a salt it's usually smaller, and in an alloy it also counts how the atoms share the space.", "Our own script averages the atoms' charges, and gives any maximum of the density on a bond between two like atoms of a non-metal or metalloid to those atoms.", "The remaining notes are on the crystal's structure and ground state.", "The gap in r²SCAN is typically 20 to 30% too narrow, by our tests."], "values": {"mean_charges_e": {"Ca": 1.66, "As": 2.83, "O": -1.33}, "mean_basin_volumes_Å3": {"Ca": 12.0, "As": 7.2, "O": 14.1}}, "structure": {"cell": {"a": 5.479, "c": 18.813}, "sites": [["Ca", "3a", 0, 0, 0], ["Ca", "6c", 0, 0, 0.1986], ["As", "6c", 0, 0, 0.4044], ["O", "6c", 0, 0, 0.3158], ["O", "18h", 0.1649, 0.8351, 0.1003]], "relaxed_in": "r²SCAN", "starting_structure": "a guess, made by putting other elements into another crystal's structure, and relaxing or resizing it with learned potentials"}, "ground_state": {"method": "r²SCAN", "program": "our DFT code", "energy_above_hull_meV_per_atom": 24, "magnetic_order": "none"}, "notes_on_the_results": {"notes": ["The remaining notes are on the crystal's structure and ground state.", "The crystal lies 24 meV per atom above another structure of this formula, one from the Materials Project in space group R3."]}, "run_times": {"this_property": ["Our DFT code, r²SCAN single point with Bader charges (13 atoms, 245 k-points): 10 s on 4 vCPUs (AMD EPYC)."]}}